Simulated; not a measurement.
{"formula": "Ca2CuO3", "space_group": "Immm", "property": "relaxed structure and ground state", "method": {"name": "r²SCAN", "program": "dft", "in_general": "The crystal is relaxed with density functional theory in a plane-wave PAW code, using r²SCAN, a meta-GGA functional, with spin. DFT starts from a learned potential's guess (PET-MAD or PET-OMat) where that lies near the starting structure, and from the starting structure too where the guess goes far. A few collinear magnetic orders are tried wherever a moment survives, and the relaxation keeps the starting symmetry unless such an order lowers it. All this is at 0 K, for perfectly ordered crystals, without zero-point energy, spin–orbit coupling, a Hubbard U or long-range dispersion forces."}, "values": {"volume_Å3_per_atom": 12.4, "density_g_per_cm3": 4.28, "formation_energy_eV_per_atom": -2.419, "cohesive_energy_eV_per_atom": 5.18, "band_gap_eV": 1.14, "least_direct_gap_eV": 1.35, "magnetic_order": "antiferromagnetic", "net_spin_moment_μB_per_formula_unit": 0.0, "largest_atomic_spin_moment_μB": 0.48}, "structure": {"cell": {"a": 3.248, "b": 3.774, "c": 12.142}, "sites": [["Ca", "4i", 0, 0, 0.3504], ["Cu", "2a", 0, 0, 0], ["O", "2d", 0.5, 0, 0.5], ["O", "4i", 0, 0, 0.1604]], "relaxed_in": "r²SCAN", "starting_structure": "a measured one from the Crystallography Open Database", "before_relaxation": {"space_group": "Immm", "cell": {"a": 3.259, "b": 3.779, "c": 12.239}, "sites": [["Ca", "4i", 0, 0, 0.35], ["Cu", "2a", 0, 0, 0], ["O", "2d", 0.5, 0, 0.5], ["O", "4i", 0, 0, 0.16]]}}, "measured": ["Measured at an unlisted temperature: a = 3.259 Å, b = 3.779 Å and c = 12.239 Å (Teske and Müller-Buschbaum, Zeitschrift für anorganische und allgemeine Chemie, 1971; COD 2002257). The relaxed volume is 1.3% smaller. In the measured cell, the relaxed fractional coordinates put every atom within 0.01 Å of its measured place."], "notes_on_the_results": {"notes": ["Relaxed Ca₂CuO₃: space group Immm, 6 atoms in the primitive cell, 12.40 Å³ per atom, 4.28 g/cm³", "Neighbours: Ca has 7 O (1 at 2.31, 2 at 2.44 and 4 at 2.49 Å). Cu has 4 O (2 at 1.89 and 2 at 1.95 Å) [CuO₄ square]. O1 has 2 Cu at 1.89 Å (180° apart) and 4 Ca at 2.44 Å. O2 has 1 Cu at 1.95 Å and 5 Ca (1 at 2.31 and 4 at 2.49 Å). The shortest Ca–Cu distance is 3.08 Å, Ca–Ca 3.25 Å and Cu–Cu 3.25 Å.", "Formation energy: −2.419 eV per atom, from fcc Ca (space group Fm-3m), fcc Cu (space group Fm-3m) and O₂ molecules.", "Magnetism: antiferromagnetic, with no net moment. Spins are opposed in all of the Cu–Cu pairs at 3.25 Å and in all at 3.77 Å. The spins form alternating (110) layers, 2.5 Å apart. The pairs that O bridges at over 140° are Cu–O–Cu at 3.77 Å (180°), all opposed. The moments within atomic spheres, whose radii are about 0.4 of each atom's shortest bond and so grow with it, are Cu ±0.48, O2 ±0.08 μB.", "This is the lowest state found from nine collinear starts. On the structure relaxed from parallel spins, rougher runs with fewer k-points give the states these energies in meV per Cu, by the share of Cu–Cu pairs that are opposed: this order (all at 3.25 Å and all at 3.79 Å), −93; half at 3.25 Å and all at 3.79 Å, −92; none at 3.25 Å and all at 3.79 Å, −91; no moments, 0. With each relaxed and with the full k-points, this state lies 84 meV per Cu below the state without moments. In the list, the state at 0 is a metal.", "Band gap (r²SCAN): 1.14 eV, indirect. The least direct gap is 1.35 eV. That is in the zone of the magnetic cell, which is twice as large as the crystal's primitive cell and folds its bands."]}, "run_times": {"this_calculation": ["r²SCAN single point, 14 runs: from 4 s (6 atoms, 243 k-points, light settings) to 59 s (12 atoms, 288 k-points, spin-polarised) on 4 vCPUs, summing to 3.3 min.", "r²SCAN relaxation, 6 runs: from 12 s (12 atoms, 60 k-points, spin-polarised, 6 steps) to 36 s (6 atoms, 480 k-points, spin-polarised, 6 steps) on 4 vCPUs, summing to 2.1 min.", "r²SCAN single point with band energies, 2 runs (12 atoms, 288 k-points, spin-polarised): 40 s (bands at 54 k-points) and 70 s (bands at 151 k-points) on 4 vCPUs (Intel Xeon).", "Together these used 29 vCPU-minutes."]}}